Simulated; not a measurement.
{"material": "amorphous Ga₀.₈Zn₀.₂O₁.₄ on GaN", "family": "amorphous insulators on GaN and silicon carbide", "design": {"channel": "GaN", "host": "Ga", "guest": "Zn", "share": 0.2, "nitrogen": 0}, "what": "one cell of amorphous Ga₀.₈Zn₀.₂O₁.₄", "formula": "Ga44Zn11O77", "method": "Quenched from the melt with the learned potential PET-MAD, which also gave the vibrations, and relaxed with its cell in r²SCAN (our DFT code). The gap with vibrations is from one snapshot, so its difference from the gap at rest is noisy. A gap is at Γ. It passes over one filled level for every 20 anions, and up to as many empty ones that are spread over fewer than ten atoms. The optical permittivity is from r²SCAN in VASP.", "check_against_measurements": {"summary": "Barriers for holes were compared with 18 photoemission values from three groups, mostly of simple oxides on GaN. A change of insulator within one group's values was 0.63 eV off, against 1.03 eV for predicting no change, but among the metal oxides alone it was hardly better than predicting no change. Barriers for electrons failed the same check (1.6 eV off, no better than no change), and oxynitrides, the interface's own dipole and the other properties are unchecked.", "properties": {"barrier for holes": {"bar": "missed, with an error in a change of 0.63 eV, where 0.5 was allowed and predicting no change gives 1.03", "least_change_taken_as_resolved": "0.65 eV"}}, "failed": {"barrier for electrons": "an error in a change of 1.63 eV, against a bar of 0.50 and 1.60 for predicting no change"}}, "known_limit": "Against 12 measured cases on GaN and SiC, ten of this method's conduction edges were within about 0.8 eV, as often high as low. MgO's was about 3 eV too low, and that of an oxide of Al and Ti 1.5 eV too high. So a change in the barrier for electrons between insulators was no better than predicting none.", "caveats": ["By our own rule, a cell is partly crystallised if its cations' strongest Bragg peak is over half a perfect crystal's. Glassy ones have 0.15 to 0.4 of it, and some lie between.", "The hybrid's gaps of these glasses can miss those of real films by about 2 eV either way. Silica's is 9.9 eV against a measured 8.9 (Afanas'ev and Stesmans, 2000), and MgO's barriers on GaN are 2.3 eV for holes and 0.1 for electrons, against a measured 1.2 and 2.8 (Supardan and colleagues, 2019)."], "quench_ps": 15.0, "partly_crystallised": false, "density_g_cm3": 5.003, "optical_permittivity_zz": 3.438, "gap_ev": {"r2scan": 2.429, "hse06": 3.609, "dielectric_dependent_pbe0": 4.76, "dielectric_dependent_pbe0_with_vibrations": 4.549}, "cations": {"Ga": {"anions_around": 4.341, "median_bond_angstrom": 1.872}, "Zn": {"anions_around": 4.091, "median_bond_angstrom": 1.973}}, "largest_force_left_ev_angstrom": 0.04, "structure_from_learned_potential": {"lattice_angstrom": [[11.846, 0.0, 0.0], [0.0, 11.846, 0.0], [0.0, 0.0, 11.846]], "sites_fractional": [["O", 0.1852, 0.9189, 0.9328], ["O", 0.1114, 0.7981, 0.7045], ["O", 0.8566, 0.0119, 0.9446], ["Ga", 0.5691, 0.339, 0.5232], ["Ga", 0.459, 0.2093, 0.3456], ["Zn", 0.8273, 0.2674, 0.9674], ["O", 0.6838, 0.1865, 0.994], ["O", 0.8497, 0.5675, 0.037], ["Ga", 0.2081, 0.2735, 0.7573], ["O", 0.5524, 0.8621, 0.5043], ["Ga", 0.0227, 0.3088, 0.5551], ["Zn", 0.4355, 0.34, 0.7679], ["O", 0.8451, 0.3198, 0.8127], ["Ga", 0.0764, 0.8772, 0.8296], ["Zn", 0.473, 0.4897, 0.105], ["O", 0.4848, 0.1902, 0.7737], ["Ga", 0.537, 0.7789, 0.3757], ["Zn", 0.4574, 0.6607, 0.7752], ["O", 0.1314, 0.3623, 0.4625], ["Ga", 0.7348, 0.0469, 0.0414], ["Ga", 0.0715, 0.6291, 0.9004], ["Ga", 0.7158, 0.5334, 0.1097], ["O", 0.7015, 0.3665, 0.1598], ["Zn", 0.8785, 0.4979, 0.3357], ["O", 0.0177, 0.9956, 0.7432], ["O", 0.9933, 0.5612, 0.4217], ["Ga", 0.0728, 0.9631, 0.3809], ["O", 0.6281, 0.6635, 0.4329], ["O", 0.4265, 0.5008, 0.7795], ["O", 0.9476, 0.7423, 0.5519], ["O", 0.5606, 0.0475, 0.6305], ["O", 0.9365, 0.4152, 0.6362], ["O", 0.8194, 0.9699, 0.5522], ["O", 0.1709, 0.6913, 0.4182], ["O", 0.0194, 0.772, 0.9436], ["Zn", 0.4279, 0.8182, 0.5982], ["O", 0.734, 0.7095, 0.8979], ["Ga", 0.6471, 0.6047, 0.5803], ["Zn", 0.3031, 0.4951, 0.895], ["Ga", 0.1976, 0.332, 0.2487], ["O", 0.2258, 0.9313, 0.358], ["O", 0.59, 0.708, 0.6836], ["Ga", 0.659, 0.9691, 0.5397], ["Ga", 0.953, 0.2402, 0.2276], ["O", 0.4182, 0.9669, 0.8301], ["O", 0.6666, 0.9082, 0.7871], ["O", 0.6855, 0.0665, 0.4177], ["O", 0.4401, 0.2499, 0.5143], ["O", 0.4918, 0.7516, 0.9035], ["Ga", 0.2186, 0.5852, 0.135], ["O", 0.0611, 0.9734, 0.5348], ["Ga", 0.4115, 0.0594, 0.6994], ["O", 0.5454, 0.4871, 0.563], ["O", 0.4458, 0.0546, 0.3667], ["Ga", 0.8099, 0.9815, 0.7961], ["Ga", 0.9626, 0.4823, 0.0917], ["O", 0.5922, 0.8749, 0.268], ["O", 0.0968, 0.2185, 0.2652], ["Ga", 0.9653, 0.4162, 0.8016], ["O", 0.2962, 0.3465, 0.6526], ["O", 0.6223, 0.9341, 0.0224], ["Ga", 0.0156, 0.7157, 0.4168], ["O", 0.0883, 0.565, 0.0462], ["O", 0.5112, 0.5143, 0.2638], ["Ga", 0.254, 0.7782, 0.3198], ["O", 0.0844, 0.2211, 0.6693], ["O", 0.9656, 0.5728, 0.8004], ["O", 0.2116, 0.3266, 0.0865], ["Ga", 0.6013, 0.6621, 0.9646], ["Ga", 0.5981, 0.2586, 0.1023], ["O", 0.3445, 0.1052, 0.0201], ["O", 0.903, 0.1758, 0.0928], ["Ga", 0.3403, 0.2548, 0.0215], ["Ga", 0.2848, 0.0331, 0.903], ["O", 0.256, 0.1067, 0.7559], ["O", 0.6215, 0.6919, 0.1147], ["O", 0.0998, 0.1483, 0.9433], ["Ga", 0.5467, 0.8991, 0.8872], ["O", 0.604, 0.5099, 0.0002], ["Zn", 0.8631, 0.7297, 0.9972], ["O", 0.5837, 0.3013, 0.3728], ["Ga", 0.6223, 0.16, 0.7142], ["Ga", 0.9921, 0.0704, 0.0179], ["Ga", 0.842, 0.0978, 0.4385], ["O", 0.8655, 0.8421, 0.7457], ["O", 0.7521, 0.0068, 0.1917], ["O", 0.8974, 0.2098, 0.5423], ["O", 0.9527, 0.4037, 0.2222], ["Zn", 0.3818, 0.5084, 0.6166], ["O", 0.2101, 0.7409, 0.1726], ["O", 0.8338, 0.222, 0.3264], ["O", 0.349, 0.6867, 0.6474], ["Ga", 0.9466, 0.5929, 0.6307], ["Ga", 0.1022, 0.2982, 0.9777], ["O", 0.5569, 0.1567, 0.2129], ["Ga", 0.643, 0.5437, 0.3375], ["Ga", 0.8225, 0.2635, 0.6701], ["O", 0.2165, 0.4942, 0.2638], ["O", 0.3221, 0.2858, 0.3326], ["O", 0.2109, 0.6208, 0.8373], ["Ga", 0.1311, 0.0728, 0.6403], ["O", 0.3371, 0.5509, 0.0448], ["Ga", 0.1522, 0.5263, 0.4593], ["O", 0.4642, 0.3263, 0.0766], ["O", 0.1126, 0.3743, 0.8368], ["O", 0.0238, 0.9591, 0.1203], ["O", 0.0007, 0.8327, 0.318], ["O", 0.7694, 0.1226, 0.743], ["O", 0.6704, 0.2853, 0.63], ["O", 0.7643, 0.5807, 0.2485], ["O", 0.11, 0.5711, 0.6104], ["Ga", 0.2843, 0.2942, 0.4984], ["Ga", 0.7216, 0.322, 0.3112], ["Ga", 0.6745, 0.8331, 0.1401], ["O", 0.7862, 0.6195, 0.6505], ["Ga", 0.1976, 0.6741, 0.6883], ["O", 0.8295, 0.8118, 0.1356], ["O", 0.9625, 0.369, 0.9862], ["O", 0.9447, 0.0377, 0.3313], ["O", 0.3103, 0.3203, 0.8814], ["O", 0.3451, 0.9585, 0.5939], ["O", 0.7397, 0.4414, 0.4145], ["O", 0.3955, 0.722, 0.3519], ["O", 0.3072, 0.4903, 0.476], ["Ga", 0.6115, 0.0308, 0.2853], ["Ga", 0.3216, 0.0247, 0.4526], ["O", 0.2283, 0.1361, 0.5123], ["Zn", 0.1293, 0.8428, 0.0722], ["Ga", 0.7331, 0.7502, 0.7489], ["Ga", 0.9538, 0.8865, 0.6183], ["Ga", 0.9016, 0.9252, 0.217], ["Zn", 0.3778, 0.5426, 0.3448]]}, "structure_after_r2scan": {"lattice_angstrom": [[11.688, -0.073, -0.19], [-0.073, 11.751, 0.062], [-0.19, 0.062, 12.133]], "sites_fractional": [["O", 0.1859, 0.9203, 0.9333], ["O", 0.1127, 0.8012, 0.7099], ["O", 0.8564, 0.0138, 0.9472], ["Ga", 0.5663, 0.3393, 0.5244], ["Ga", 0.4565, 0.2061, 0.3489], ["Zn", 0.8257, 0.2684, 0.964], ["O", 0.6813, 0.1895, 0.9991], ["O", 0.8493, 0.5717, 0.0452], ["Ga", 0.2085, 0.2761, 0.7574], ["O", 0.5491, 0.8632, 0.4953], ["Ga", 0.019, 0.31, 0.5573], ["Zn", 0.4394, 0.3382, 0.7686], ["O", 0.8411, 0.3201, 0.8123], ["Ga", 0.0746, 0.8798, 0.8295], ["Zn", 0.4749, 0.4903, 0.1103], ["O", 0.4887, 0.1869, 0.7683], ["Ga", 0.5347, 0.7784, 0.3716], ["Zn", 0.4589, 0.662, 0.771], ["O", 0.1267, 0.3634, 0.4674], ["Ga", 0.7359, 0.0481, 0.0416], ["Ga", 0.0733, 0.6321, 0.8983], ["Ga", 0.7166, 0.5342, 0.1162], ["O", 0.7001, 0.3679, 0.1691], ["Zn", 0.8827, 0.4959, 0.3311], ["O", 0.0136, 0.9974, 0.7421], ["O", 0.9847, 0.5575, 0.4366], ["Ga", 0.0702, 0.9601, 0.389], ["O", 0.6291, 0.6646, 0.4326], ["O", 0.4309, 0.5005, 0.7797], ["O", 0.9474, 0.7426, 0.5546], ["O", 0.5619, 0.0422, 0.6284], ["O", 0.9335, 0.413, 0.6397], ["O", 0.8182, 0.9687, 0.5472], ["O", 0.1644, 0.6854, 0.4144], ["O", 0.0183, 0.7738, 0.9413], ["Zn", 0.434, 0.8164, 0.596], ["O", 0.735, 0.7015, 0.8938], ["Ga", 0.6442, 0.6083, 0.5783], ["Zn", 0.3108, 0.4965, 0.8945], ["Ga", 0.2044, 0.3331, 0.2386], ["O", 0.2218, 0.9263, 0.366], ["O", 0.5871, 0.7144, 0.6765], ["Ga", 0.6565, 0.9719, 0.5328], ["Ga", 0.9525, 0.2437, 0.2264], ["O", 0.4193, 0.9641, 0.8285], ["O", 0.669, 0.9081, 0.7948], ["O", 0.6853, 0.0675, 0.4123], ["O", 0.4367, 0.2478, 0.5162], ["O", 0.494, 0.7468, 0.8998], ["Ga", 0.2261, 0.5905, 0.1276], ["O", 0.0588, 0.9723, 0.5385], ["Ga", 0.4112, 0.0561, 0.6988], ["O", 0.5433, 0.4873, 0.5646], ["O", 0.4387, 0.0526, 0.3688], ["Ga", 0.815, 0.9818, 0.7996], ["Ga", 0.9666, 0.4846, 0.0894], ["O", 0.5928, 0.872, 0.2637], ["O", 0.1, 0.2216, 0.2585], ["Ga", 0.9628, 0.4179, 0.8028], ["O", 0.2969, 0.3461, 0.6526], ["O", 0.6212, 0.9335, 0.023], ["Ga", 0.0084, 0.7133, 0.422], ["O", 0.0924, 0.5667, 0.0405], ["O", 0.5108, 0.516, 0.2666], ["Ga", 0.2481, 0.7755, 0.3199], ["O", 0.0833, 0.2214, 0.6696], ["O", 0.9655, 0.5747, 0.7981], ["O", 0.2148, 0.3249, 0.0807], ["Ga", 0.6034, 0.654, 0.9615], ["Ga", 0.5986, 0.2585, 0.1067], ["O", 0.3506, 0.1033, 0.0146], ["O", 0.9025, 0.1779, 0.0931], ["Ga", 0.3415, 0.2534, 0.0183], ["Ga", 0.2902, 0.0305, 0.8988], ["O", 0.256, 0.1047, 0.7548], ["O", 0.6216, 0.6884, 0.1084], ["O", 0.0957, 0.1488, 0.9438], ["Ga", 0.5488, 0.8963, 0.888], ["O", 0.605, 0.5032, 0.0042], ["Zn", 0.863, 0.7327, 0.9978], ["O", 0.5828, 0.2985, 0.3793], ["Ga", 0.6251, 0.1564, 0.7096], ["Ga", 0.9932, 0.0723, 0.024], ["Ga", 0.8444, 0.0985, 0.4365], ["O", 0.8643, 0.8421, 0.7444], ["O", 0.7542, 0.0091, 0.1904], ["O", 0.8929, 0.2103, 0.542], ["O", 0.957, 0.4085, 0.2191], ["Zn", 0.3798, 0.5066, 0.6177], ["O", 0.209, 0.7435, 0.1722], ["O", 0.8375, 0.2246, 0.3262], ["O", 0.3474, 0.6854, 0.6458], ["Ga", 0.9435, 0.592, 0.6306], ["Ga", 0.1005, 0.2992, 0.9746], ["O", 0.5554, 0.1569, 0.2161], ["Ga", 0.6464, 0.5459, 0.3391], ["Ga", 0.8246, 0.2648, 0.6701], ["O", 0.2269, 0.4946, 0.2498], ["O", 0.3222, 0.289, 0.3345], ["O", 0.2136, 0.622, 0.8389], ["Ga", 0.13, 0.0736, 0.6407], ["O", 0.3435, 0.5573, 0.0401], ["Ga", 0.1496, 0.5272, 0.472], ["O", 0.463, 0.3264, 0.0818], ["O", 0.1119, 0.3729, 0.8362], ["O", 0.0266, 0.9598, 0.1247], ["O", 0.9931, 0.8304, 0.3237], ["O", 0.7746, 0.1209, 0.7401], ["O", 0.6704, 0.2842, 0.6287], ["O", 0.7659, 0.5866, 0.2519], ["O", 0.1104, 0.5721, 0.6161], ["Ga", 0.2816, 0.2952, 0.4982], ["Ga", 0.7193, 0.3203, 0.317], ["Ga", 0.6722, 0.8307, 0.1384], ["O", 0.7836, 0.6202, 0.6523], ["Ga", 0.1985, 0.6775, 0.694], ["O", 0.8292, 0.8149, 0.1315], ["O", 0.9619, 0.3734, 0.9841], ["O", 0.9458, 0.0385, 0.3331], ["O", 0.3158, 0.3198, 0.879], ["O", 0.3447, 0.955, 0.5952], ["O", 0.744, 0.4418, 0.4135], ["O", 0.3915, 0.7188, 0.3493], ["O", 0.3058, 0.4889, 0.4756], ["Ga", 0.6172, 0.0294, 0.2787], ["Ga", 0.3193, 0.0242, 0.4573], ["O", 0.2247, 0.1353, 0.5137], ["Zn", 0.1303, 0.8462, 0.07], ["Ga", 0.7316, 0.75, 0.7501], ["Ga", 0.9483, 0.8877, 0.619], ["Ga", 0.9038, 0.9254, 0.2177], ["Zn", 0.3733, 0.5372, 0.3426]]}, "run_times": ["r²SCAN and HSE06 on the channel's crystal in our DFT code (4 atoms): 11 s on 16 vCPUs (Intel Xeon).", "melt, quench and vibrations of the glass with PET-MAD, 6 runs (132 atoms): 1,485 to 2,927 s each on 4 vCPUs (AMD EPYC, Intel Xeon).", "r²SCAN relaxation of the glass in our DFT code, 6 runs (132 atoms): 307 to 552 s each on 16 vCPUs (Intel Xeon).", "levels of the glass in our DFT code, once with HSE06 and twice with dielectric-dependent PBE0, 6 runs (132 atoms): 483 to 1,425 s each on 16 vCPUs (AMD EPYC, Intel Xeon).", "melt and quench of the insulator on the channel with PET-MAD, 10 runs (309 atoms): 1,252 to 4,178 s each on 16 vCPUs (AMD EPYC, Intel Xeon).", "r²SCAN relaxation of the stack in our DFT code, 10 runs (399 atoms): 304 to 793 s each on 16 vCPUs (AMD EPYC, Intel Xeon)."]}